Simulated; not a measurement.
{"formula": "FePt3", "space_group": "Pm-3m", "property": "altermagnetism and spin splitting", "method": {"name": "r²SCAN", "program": "dft", "known_error": "Its classing of a given order agreed with a second analysis for all 137 antiferromagnets in our tests, so it is as sure as the calculated order and structure."}, "notes": ["The values leave out spin–orbit coupling.", "The remaining notes are on the crystal's structure and ground state.", "A non-collinear magnetic order, of which none was calculated, may be lower.", "r²SCAN can give a metal moments that are too large, or that the real one lacks, and can choose the wrong order."], "caution": "The crystal's structure or ground state is in some doubt; see the notes after the results.", "structure": {"cell": {"a": 3.884}, "sites": [["Fe", "1a", 0, 0, 0], ["Pt", "3c", 0, 0.5, 0.5]], "relaxed_in": "r²SCAN", "starting_structure": "a measured one from the Crystallography Open Database"}, "values": {"is_altermagnet": false, "largest_spin_moment_within_a_sphere_μB": 3.61}, "measured": ["Measured: ordered moment 3.3 μB (for Fe).", "Measured: ordered moment 3.3 μB (for Fe, neutron diffraction).", "Measured: ordered moment 3.3 μB (Cu3Au type, for Fe, atomically ordered, neutron diffraction)."], "ground_state": {"method": "r²SCAN", "program": "dft", "energy_above_hull_meV_per_atom": 0, "magnetic_order": "antiferromagnetic"}, "notes_on_the_results": {"notes": ["In the calculated order, spins are opposed in 1/3 of the Fe–Fe pairs at 3.88 Å and in 2/3 at 5.49 Å. The real crystal's pattern can be another.", "It isn't an altermagnet, since a translation takes one spin's atoms to the other's, which makes the two spins' bands the same at every k-point. None of the orders that were searched is one.", "The remaining notes are on the crystal's structure and ground state.", "Learned potentials relaxed some other structures of this formula and put them higher, and DFT didn't calculate them, so one may still be lower.", "In its magnetic order, a distortion strains the crystal by up to 0.8%, which is averaged out in the structure that is given."]}}